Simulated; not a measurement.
{"series": "Responses to fields and strains: Fluorite oxides with 2 Gd on cation sites and 1 anion vacancy, in a cell of 32 formula units, as a (001) film at -2% strain", "what_changes": "the host", "about": "These values are gathered from the members' own records, and the series may have further members that aren't given here. A pair of members is compared in the methods that have both. The methods disagree on it if two put it in opposite orders, each by more than any stated margin, and it's otherwise too close to tell if one is within that margin. Signs are counted likewise. A percentage is null where the mean size is within the margin. Agreement between methods doesn't show that they're right.", "quantities": [{"quantity": "the polar phase's static permittivity normal to the film", "methods_and_checks": ["DFT, for one domain at 0 K, from structures that the learned potential PET-MAD proposed. Each functional has its own relaxations. Against measurements, the static permittivity of stress-free cells in r²SCAN+rVV10 had errors of −31 to +145% (8 values) in HfO2 and its alloys and −11 to +27% (6 values) in ZrO2 and its alloys."], "members": [{"member": "Hf0.5Zr0.5O2", "r²SCAN+rVV10": 24.6, "r²SCAN": 25.0, "PBEsol": 25.4, "LDA": 24.6}, {"member": "HfO2", "r²SCAN+rVV10": 21.8, "r²SCAN": 22.2, "PBEsol": 22.7, "LDA": 21.8}, {"member": "ZrO2", "note": "In LDA the polar cell lies 35% of the way from the pure phase to the tetragonal phase, so its piezoelectric constants can be far from an undistorted one's.", "r²SCAN+rVV10": 41.4, "r²SCAN": 36.1, "PBEsol": 44.7, "LDA": 75.4}], "agreement": {"margin": 0.4, "all methods": {"on_each_member's_sign": {"agree": 3, "disagree": 0}, "on_each_pair's_order": {"agree": 3, "disagree": 0}}, "r²SCAN against r²SCAN+rVV10": {"on_each_member's_sign": {"agree": 3, "disagree": 0}, "on_each_pair's_order": {"agree": 3, "disagree": 0}, "mean_difference": -1.5, "mean_absolute_difference_as_percent_of_the_mean_size": 6.9, "mean_absolute_difference_in_changes_between_members_as_percent_of_their_mean_size": 29.1}, "PBEsol against r²SCAN+rVV10": {"on_each_member's_sign": {"agree": 3, "disagree": 0}, "on_each_pair's_order": {"agree": 3, "disagree": 0}, "mean_difference": 1.67, "mean_absolute_difference_as_percent_of_the_mean_size": 5.7, "mean_absolute_difference_in_changes_between_members_as_percent_of_their_mean_size": 12.8}, "LDA against r²SCAN+rVV10": {"on_each_member's_sign": {"agree": 3, "disagree": 0}, "on_each_pair's_order": {"agree": 3, "disagree": 0}, "mean_difference": 11.3, "mean_absolute_difference_as_percent_of_the_mean_size": 38.7, "mean_absolute_difference_in_changes_between_members_as_percent_of_their_mean_size": 173.5}}}, {"quantity": "the polar phase's e33, in C/m²", "methods_and_checks": ["DFT, for one domain at 0 K, from structures that the learned potential PET-MAD proposed. Each functional has its own relaxations. Signs are for an axis along the polarisation, as counted from the fluorite structure. This quantity wasn't checked against measurements in HfO2 or ZrO2."], "members": [{"member": "Hf0.5Zr0.5O2", "r²SCAN+rVV10": -1.04, "r²SCAN": -0.8, "PBEsol": -0.9, "LDA": -1.19}, {"member": "HfO2", "r²SCAN+rVV10": -0.94, "r²SCAN": -0.75, "PBEsol": -0.84, "LDA": -1.04}, {"member": "ZrO2", "note": "In LDA the polar cell lies 35% of the way from the pure phase to the tetragonal phase, so its piezoelectric constants can be far from an undistorted one's.", "r²SCAN+rVV10": -0.09, "r²SCAN": -0.03, "PBEsol": 0.12, "LDA": 2.37}], "agreement": {"margin": 0.015, "all methods": {"on_each_member's_sign": {"agree": 2, "disagree": 1}, "on_each_pair's_order": {"agree": 3, "disagree": 0}}, "r²SCAN against r²SCAN+rVV10": {"on_each_member's_sign": {"agree": 3, "disagree": 0}, "on_each_pair's_order": {"agree": 3, "disagree": 0}, "mean_difference": 0.163, "mean_absolute_difference_as_percent_of_the_mean_size": 23.7, "mean_absolute_difference_in_changes_between_members_as_percent_of_their_mean_size": 18.9}, "PBEsol against r²SCAN+rVV10": {"on_each_member's_sign": {"agree": 2, "disagree": 1}, "on_each_pair's_order": {"agree": 3, "disagree": 0}, "mean_difference": 0.15, "mean_absolute_difference_as_percent_of_the_mean_size": 21.7, "mean_absolute_difference_in_changes_between_members_as_percent_of_their_mean_size": 11.6}, "LDA against r²SCAN+rVV10": {"on_each_member's_sign": {"agree": 2, "disagree": 1}, "on_each_pair's_order": {"agree": 3, "disagree": 0}, "mean_difference": 0.737, "mean_absolute_difference_as_percent_of_the_mean_size": 130.9, "mean_absolute_difference_in_changes_between_members_as_percent_of_their_mean_size": 274.7}}}, {"quantity": "the polar phase's d33 with its plane clamped, in pm/V", "methods_and_checks": ["DFT, for one domain at 0 K, from structures that the learned potential PET-MAD proposed. Each functional has its own relaxations. Signs are for an axis along the polarisation, as counted from the fluorite structure. This quantity wasn't checked against measurements in HfO2 or ZrO2."], "members": [{"member": "Hf0.5Zr0.5O2", "r²SCAN+rVV10": -2.69, "r²SCAN": -2.03, "PBEsol": -2.39, "LDA": -3.01}, {"member": "HfO2", "r²SCAN+rVV10": -2.31, "r²SCAN": -1.82, "PBEsol": -2.11, "LDA": -2.53}, {"member": "ZrO2", "note": "In LDA the polar cell lies 35% of the way from the pure phase to the tetragonal phase, so its piezoelectric constants can be far from an undistorted one's.", "r²SCAN+rVV10": -0.45, "r²SCAN": -0.22, "PBEsol": 0.06, "LDA": 5.17}], "agreement": {"margin": 0.05, "all methods": {"on_each_member's_sign": {"agree": 2, "disagree": 1}, "on_each_pair's_order": {"agree": 3, "disagree": 0}}, "r²SCAN against r²SCAN+rVV10": {"on_each_member's_sign": {"agree": 3, "disagree": 0}, "on_each_pair's_order": {"agree": 3, "disagree": 0}, "mean_difference": 0.46, "mean_absolute_difference_as_percent_of_the_mean_size": 25.3, "mean_absolute_difference_in_changes_between_members_as_percent_of_their_mean_size": 19.2}, "PBEsol against r²SCAN+rVV10": {"on_each_member's_sign": {"agree": 2, "disagree": 1}, "on_each_pair's_order": {"agree": 3, "disagree": 0}, "mean_difference": 0.337, "mean_absolute_difference_as_percent_of_the_mean_size": 18.5, "mean_absolute_difference_in_changes_between_members_as_percent_of_their_mean_size": 13.8}, "LDA against r²SCAN+rVV10": {"on_each_member's_sign": {"agree": 2, "disagree": 1}, "on_each_pair's_order": {"agree": 3, "disagree": 0}, "mean_difference": 1.69, "mean_absolute_difference_as_percent_of_the_mean_size": 113.0, "mean_absolute_difference_in_changes_between_members_as_percent_of_their_mean_size": 265.2}}}, {"quantity": "the monoclinic phase's static permittivity normal to the film, with its long axis (when stress-free) along the film's normal and its twofold axis in the film's plane", "methods_and_checks": ["DFT, for one domain at 0 K, from structures that the learned potential PET-MAD proposed. Each functional has its own relaxations. Against measurements, the static permittivity of stress-free cells in r²SCAN+rVV10 had errors of −31 to +145% (8 values) in HfO2 and its alloys and −11 to +27% (6 values) in ZrO2 and its alloys."], "members": [{"member": "Hf0.5Zr0.5O2", "r²SCAN+rVV10": 15.3, "r²SCAN": 15.6, "PBEsol": 15.9, "LDA": 15.1}, {"member": "HfO2", "r²SCAN+rVV10": 14.5, "r²SCAN": 14.8, "PBEsol": 15.1, "LDA": 14.4}, {"member": "ZrO2", "r²SCAN+rVV10": 16.1, "r²SCAN": 16.4, "PBEsol": 16.7, "LDA": 15.8}], "agreement": {"margin": 0.2, "all methods": {"on_each_member's_sign": {"agree": 3, "disagree": 0}, "on_each_pair's_order": {"agree": 3, "disagree": 0}}, "r²SCAN against r²SCAN+rVV10": {"on_each_member's_sign": {"agree": 3, "disagree": 0}, "on_each_pair's_order": {"agree": 3, "disagree": 0}, "mean_difference": 0.3, "mean_absolute_difference_as_percent_of_the_mean_size": 2.0, "mean_absolute_difference_in_changes_between_members_as_percent_of_their_mean_size": 0.0}, "PBEsol against r²SCAN+rVV10": {"on_each_member's_sign": {"agree": 3, "disagree": 0}, "on_each_pair's_order": {"agree": 3, "disagree": 0}, "mean_difference": 0.6, "mean_absolute_difference_as_percent_of_the_mean_size": 3.9, "mean_absolute_difference_in_changes_between_members_as_percent_of_their_mean_size": 0.0}, "LDA against r²SCAN+rVV10": {"on_each_member's_sign": {"agree": 3, "disagree": 0}, "on_each_pair's_order": {"agree": 3, "disagree": 0}, "mean_difference": -0.2, "mean_absolute_difference_as_percent_of_the_mean_size": 1.3, "mean_absolute_difference_in_changes_between_members_as_percent_of_their_mean_size": 12.5}}}, {"quantity": "the tetragonal phase's static permittivity normal to the film, with its fourfold axis in the film's plane", "methods_and_checks": ["DFT, for one domain at 0 K, from structures that the learned potential PET-MAD proposed. Each functional has its own relaxations. Against measurements, the static permittivity of stress-free cells in r²SCAN+rVV10 had errors of −31 to +145% (8 values) in HfO2 and its alloys and −11 to +27% (6 values) in ZrO2 and its alloys."], "members": [{"member": "HfO2", "r²SCAN+rVV10": 46.4, "r²SCAN": 66.1, "PBEsol": 48.6, "LDA": 39.4}, {"member": "ZrO2", "r²SCAN+rVV10": 42.3, "r²SCAN": 47.7, "PBEsol": 44.5, "LDA": 36.4}], "agreement": {"margin": 0.4, "all methods": {"on_each_member's_sign": {"agree": 2, "disagree": 0}, "on_each_pair's_order": {"agree": 1, "disagree": 0}}, "r²SCAN against r²SCAN+rVV10": {"on_each_member's_sign": {"agree": 2, "disagree": 0}, "on_each_pair's_order": {"agree": 1, "disagree": 0}, "mean_difference": 12.6, "mean_absolute_difference_as_percent_of_the_mean_size": 28.3, "mean_absolute_difference_in_changes_between_members_as_percent_of_their_mean_size": 348.8}, "PBEsol against r²SCAN+rVV10": {"on_each_member's_sign": {"agree": 2, "disagree": 0}, "on_each_pair's_order": {"agree": 1, "disagree": 0}, "mean_difference": 2.2, "mean_absolute_difference_as_percent_of_the_mean_size": 5.0, "mean_absolute_difference_in_changes_between_members_as_percent_of_their_mean_size": 0.0}, "LDA against r²SCAN+rVV10": {"on_each_member's_sign": {"agree": 2, "disagree": 0}, "on_each_pair's_order": {"agree": 1, "disagree": 0}, "mean_difference": -6.45, "mean_absolute_difference_as_percent_of_the_mean_size": 14.5, "mean_absolute_difference_in_changes_between_members_as_percent_of_their_mean_size": 26.8}}}]}